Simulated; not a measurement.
{"formula": "PdAu2Bi4", "space_group": "R-3m", "property": "optical response and colour of a metal", "method": {"name": "r²SCAN+rVV10", "program": "dft", "known_error": "In our tests on 21 metals, its reflectance near 633 nm missed the measured one by 4 percentage points in the median, but by 19 to 28 in copper, TiN and AuAl₂, and in an earlier test by 38 in VN."}, "notes": ["The spectrum is that of independent particles, without local fields or spin–orbit coupling. The free electrons' damping isn't calculated, but taken as 0.1 eV. The transitions between bands are smeared by 0.1 eV, and their lifetimes, which would smooth peaks and dips, are left out.", "A reflectance is a flat surface's at normal incidence, and the colour is that of its mirror reflection in daylight. They and ε are means over polarisations. The film is free-standing and has that mean ε, and the sunlight is AM1.5G. The sphere is far smaller than the wavelength, and a value for a range is a mean over photon energy.", "r²SCAN+rVV10 puts the filled d bands of Au too high, so any transitions from them begin too low, in a true metal by some tenths of an eV.", "The lowest plasmon is taken as the first energy at which ε₁ rises through zero with an ε₂ under 2, or under 5 if that zero is sharp. The strongest peak of energy loss can lie far higher. Over 8 eV ε₁ often grazes zero, so the plasmon can be many eV wide, and another zero could have counted. Its energy hasn't been tested against measurement."], "values": {"unscreened_plasma_energy_of_free_electrons_eV": 6.17, "least_unscreened_plasma_energy_over_polarisations_eV": 5.92, "polarisation_of_plasmon_and_onset": "along c", "lowest_plasmon_eV": 11.0, "interband_onset_eV": null, "reflectance_percent": {"450 nm": 63, "550 nm": 68, "633 nm": 70, "650 nm": 70}, "permittivity_at_633_nm": {"ε1": -14, "ε2": 21}, "interband_ε2": {"0.5 eV": 102, "0.75 eV": 53, "1 eV": 42, "1.25 eV": 31, "1.5 eV": 24, "2 eV": 20, "3 eV": 11, "5 eV": 5.7}, "plasmonic_quality_−ε1/ε2_at_633_nm": 0.69, "colour_CIELAB": {"L*": 86, "a*": 0, "b*": 4, "C*": 4}, "sunlight_absorbed_by_an_opaque_piece_percent": 28, "daylight_through_a_10_nm_film_percent": 22, "width_of_hyperbolic_range_eV": 0.0, "absorption_of_a_small_sphere_in_water_um2_per_um3": {"400 to 700 nm": 16, "700 to 1350 nm": 3.5}, "mean_interband_ε2_from_800_to_2500_nm": 45}, "structure": {"cell": {"a": 4.615, "c": 29.21}, "sites": [["Pd", "3a", 0, 0, 0], ["Au", "6c", 0, 0, 0.0945], ["Bi", "6c", 0, 0, 0.2019], ["Bi", "6c", 0, 0, 0.3748]], "relaxed_in": "r²SCAN+rVV10", "starting_structure": "a calculated one from the Alexandria database"}, "ground_state": {"method": "r²SCAN+rVV10", "program": "dft", "energy_above_hull_meV_per_atom": 51, "magnetic_order": "none"}, "notes_on_the_results": {"notes": ["The free electrons' plasma energy is 6.17 eV (5.9 across c and 6.6 along c). The plasmon is given for light polarised along c, where the crystal conducts best. With the transitions between bands, the lowest plasmon lies at 11.00 eV, where that polarisation's ε₁ rises through zero and ε₂, with the free electrons' part, is 1.2.", "For light polarised along c, the ε₂ of the transitions between bands is already over 1 at 0.3 eV, the lowest energy that is looked at, so no onset is given. A clear window, in which it stays under 1 just above the plasmon, is looked for only where the plasmon lies under 5 eV.", "The absorption of a small sphere of it in water has no strong, clear peak between 0.5 and 5 eV, but rises to 94 μm² per μm³ by 5 eV. The sphere's plasmon needs ε₁ near −3.5 and a small ε₂.", "The remaining notes are on the crystal's structure and ground state.", "Another structure of this formula, one from Alexandria in space group C2/m, lies 37 meV per atom below the crystal."]}, "run_times": {"this_property": ["r²SCAN+rVV10 single point with independent-particle optics (7 atoms, 392 k-points, 115 bands, k·p interpolation between the k-points): 1.7 min on 4 vCPUs (Intel Xeon)."]}}